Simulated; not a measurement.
{"series": "Ru(CH3C(O)CC(CH3)O)(acac)* (acac is acetylacetonate, C5H7O2), on the clean faces of conductors", "what_changes": "the face", "about": "These values are gathered from the members' own records, and the series may have further members that aren't given here. A pair of members is compared in the methods that have both. The methods disagree on it if two put it in opposite orders, each by more than any stated margin, and it's otherwise too close to tell if one is within that margin. Signs are counted likewise. A percentage is null where the mean size is within the margin. Agreement between methods doesn't show that they're right.", "quantities": [{"quantity": "the energy of Ru(solid) + 10 CH4(g) + 4 H2O(g) → Ru(CH3C(O)CC(CH3)O)(acac)* + 17.5 H2(g), in eV", "methods_and_checks": ["Plane-wave PAW DFT. rev-vdW-DF2 made the structures and vibrations, from starts that learned potentials proposed, and r²SCAN+rVV10, optB88-vdW and RPBE are single points on those structures. optB88-vdW is close kin to rev-vdW-DF2, so their agreement shows little, and RPBE has no dispersion, so it binds large fragments too weakly. A star marks what is adsorbed. Each fragment is alone in its cell on a clean face, where a film that grows is crowded and rough. Energies are electronic, with no zero-point energy unless they say so. Against 9 binding energies of H, O and small molecules on Ru, Rh and Ir, derived from measurements, the mean absolute error was 0.33 eV (29% of the mean size) in rev-vdW-DF2, 0.49 (43%) in r²SCAN+rVV10, 0.33 (29%) in optB88-vdW and 0.29 (25%) in RPBE. In rev-vdW-DF2, all of them were too strong. RPBE's error is mostly that of NH₃ and two alkanes, which it binds too weakly or not at all. In rev-vdW-DF2, 7 differences between them of over 0.2 eV (0.61 on average) were 25% off, and 100% had the right sign. So rev-vdW-DF2 missed our pass mark (0.2 eV and 25%, with differences under 50% off and 85% right in sign). Trends between faces are barely tested. No measured case had a halogen, a precursor or a large ligand, or was on Mo or a compound. In all 26 whole reactions that were checked against tabulated enthalpies (of metal halides, carbonyls and RuO₄), all four methods put the way from the gaseous precursor to the film too far uphill, by a mean 1.6 to 1.9 eV a molecule (47% to 57% of the mean size). Their spread doesn't show this error, and how it's shared among the steps is unknown."], "members": [{"member": "CsCl-type RuSi(110)", "rev-vdW-DF2": 10.22, "r²SCAN+rVV10": 11.43, "optB88-vdW": 9.8, "RPBE": 14.84}, {"member": "RuAl(100)", "rev-vdW-DF2": 6.53, "r²SCAN+rVV10": 8.0, "optB88-vdW": 5.87, "RPBE": 10.36}], "agreement": {"margin": 0.05, "all methods but RPBE": {"on_each_member's_sign": {"agree": 2, "disagree": 0}, "on_each_pair's_order": {"agree": 1, "disagree": 0}}, "all methods": {"on_each_member's_sign": {"agree": 2, "disagree": 0}, "on_each_pair's_order": {"agree": 1, "disagree": 0}}, "r²SCAN+rVV10 against rev-vdW-DF2": {"on_each_member's_sign": {"agree": 2, "disagree": 0}, "on_each_pair's_order": {"agree": 1, "disagree": 0}, "mean_difference": 1.34, "mean_absolute_difference_as_percent_of_the_mean_size": 16.0, "mean_absolute_difference_in_changes_between_members_as_percent_of_their_mean_size": 7.0}, "optB88-vdW against rev-vdW-DF2": {"on_each_member's_sign": {"agree": 2, "disagree": 0}, "on_each_pair's_order": {"agree": 1, "disagree": 0}, "mean_difference": -0.54, "mean_absolute_difference_as_percent_of_the_mean_size": 6.4, "mean_absolute_difference_in_changes_between_members_as_percent_of_their_mean_size": 6.5}, "RPBE against rev-vdW-DF2": {"on_each_member's_sign": {"agree": 2, "disagree": 0}, "on_each_pair's_order": {"agree": 1, "disagree": 0}, "mean_difference": 4.22, "mean_absolute_difference_as_percent_of_the_mean_size": 50.4, "mean_absolute_difference_in_changes_between_members_as_percent_of_their_mean_size": 21.4}}}]}